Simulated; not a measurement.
{"formula": "Hg2Zn2O2(SeO4)2·H2O", "space_group": "Pbcm", "property": "electric field gradients and quadrupole couplings", "method": {"name": "r²SCAN", "program": "dft", "known_error": "These runs use's own PAW data, which differ from the ground state's."}, "notes": ["The gradients are for atoms at rest. Vzz is the tensor's principal value of largest size. A coupling is the size of eQVzz/h, for the isotope's tabulated quadrupole moment Q (Stone, IAEA, INDC(NDS)-0833, 2021). A site's number counts its element's sites in the structure's order.", "Spin–orbit coupling is left out, which can move the gradients at and beside Hg. In our tests it moved some heavy elements' by next to nothing, and Bi's in Bi₂Se₃ by over half.", "Our tests had no ²H. Where water or a CH₃, NH₃ or NH₄ group turns, a measured coupling is an average, and can be far smaller.", "The remaining notes are on the crystal's structure and ground state.", "The gap of an oxide of Zn, Cd, In or tetravalent Sn in r²SCAN is often half the real one."], "caution": "Some of these results are doubtful; see the notes after them.", "structure": {"cell": {"a": 6.205, "b": 11.44, "c": 13.397}, "sites": [["Hg", "4d", 0.0284, 0.1731, 0.25], ["Hg", "4d", 0.2931, 0.9225, 0.25], ["Zn", "8e", 0.4746, 0.6707, 0.1311], ["H", "8e", 0.2092, 0.6923, 0.5287], ["Se", "8e", 0.2278, 0.0875, 0.5756], ["O", "4c", 0.6892, 0.25, 0], ["O", "4d", 0.2782, 0.7381, 0.25], ["O", "4d", 0.3342, 0.1035, 0.25], ["O", "8e", 0.0151, 0.6354, 0.5999], ["O", "8e", 0.2423, 0.5478, 0.1177], ["O", "8e", 0.2847, 0.0945, 0.0442], ["O", "8e", 0.4004, 0.1656, 0.6414]], "relaxed_in": "r²SCAN", "starting_structure": "a measured one from the Crystallography Open Database"}, "values": {"sites": {"Hg1": {"Vzz_1e21_V_per_m2": -57.4, "asymmetry": 0.06, "Vzz_axis": "towards a neighbouring O", "isotope": "201Hg", "quadrupole_coupling_size_MHz": 537, "highest_NQR_line_MHz": 269}, "Hg2": {"Vzz_1e21_V_per_m2": -47.4, "asymmetry": 0.03, "Vzz_axis": "towards a neighbouring O", "isotope": "201Hg", "quadrupole_coupling_size_MHz": 444, "highest_NQR_line_MHz": 222}, "Zn": {"Vzz_1e21_V_per_m2": -2.17, "asymmetry": 0.55, "isotope": "67Zn", "quadrupole_coupling_size_MHz": 6.4, "highest_NQR_line_MHz": 1.82}, "H": {"Vzz_1e21_V_per_m2": 2.93, "asymmetry": 0.1, "isotope": "2H", "quadrupole_coupling_size_MHz": 0.202, "highest_NQR_line_MHz": 0.157}, "Se": {"Vzz_1e21_V_per_m2": -2.62, "asymmetry": 0.68}, "O1": {"Vzz_1e21_V_per_m2": -9.09, "asymmetry": 0.97, "isotope": "17O", "quadrupole_coupling_size_MHz": 5.62, "highest_NQR_line_MHz": 1.49}, "O2": {"Vzz_1e21_V_per_m2": -8.84, "asymmetry": 0.68, "isotope": "17O", "quadrupole_coupling_size_MHz": 5.47, "highest_NQR_line_MHz": 1.53}, "O3": {"Vzz_1e21_V_per_m2": -10.1, "asymmetry": 0.2, "isotope": "17O", "quadrupole_coupling_size_MHz": 6.28, "highest_NQR_line_MHz": 1.87}, "O4": {"Vzz_1e21_V_per_m2": 17.3, "asymmetry": 0.09, "isotope": "17O", "quadrupole_coupling_size_MHz": 10.7, "highest_NQR_line_MHz": 3.2}, "O5": {"Vzz_1e21_V_per_m2": 17.3, "asymmetry": 0.19, "isotope": "17O", "quadrupole_coupling_size_MHz": 10.7, "highest_NQR_line_MHz": 3.18}, "O6": {"Vzz_1e21_V_per_m2": 17.6, "asymmetry": 0.09, "isotope": "17O", "quadrupole_coupling_size_MHz": 10.9, "highest_NQR_line_MHz": 3.27}, "O7": {"Vzz_1e21_V_per_m2": 16.7, "asymmetry": 0.24, "isotope": "17O", "quadrupole_coupling_size_MHz": 10.3, "highest_NQR_line_MHz": 3.06}}}, "ground_state": {"method": "r²SCAN", "program": "dft", "energy_above_hull_meV_per_atom": 0, "magnetic_order": "none"}, "notes_on_the_results": {"notes": ["We haven't compared a gradient at Hg1 and Hg2 with measurement, so the known error doesn't cover it.", "Where the asymmetry is near 1, Vzz's sign and axis say little."]}, "run_times": {"this_property": ["r²SCAN single point with electric field gradients (76 atoms, 54 k-points): 3.1 min on 4 vCPUs (Intel Xeon)."]}}